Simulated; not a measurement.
{"formula": "Sc4InC2Sb", "space_group": "P-6m2", "property": "optical response and colour of a metal", "method": {"name": "r²SCAN", "program": "dft", "known_error": "In our tests on 21 metals, its reflectance near 633 nm missed the measured one by 4 percentage points in the median, but by 19 to 28 in copper, TiN and AuAl₂, and in an earlier test by 38 in VN."}, "notes": ["The spectrum is that of independent particles, without local fields or spin–orbit coupling. The free electrons' damping isn't calculated, but taken as 0.1 eV. The transitions between bands are smeared by 0.1 eV, and their lifetimes, which would smooth peaks and dips, are left out.", "A reflectance is a flat surface's at normal incidence, and the colour is that of its mirror reflection in daylight. They and ε are means over polarisations. The film is free-standing and has that mean ε, and the sunlight is AM1.5G. The sphere is far smaller than the wavelength, and a value for a range is a mean over photon energy. The dip is the lowest clear local minimum from 390 to 750 nm, and its place is only rough.", "The lowest plasmon is taken as the first energy at which ε₁ rises through zero with an ε₂ under 2, or under 5 if that zero is sharp. The strongest peak of energy loss can lie far higher. Over 8 eV ε₁ often grazes zero, so the plasmon can be many eV wide, and another zero could have counted. Its energy hasn't been tested against measurement."], "structure": {"cell": {"a": 3.384, "c": 14.747}, "sites": [["Sc", "2g", 0, 0, 0.3372], ["Sc", "2h", "1/3", "2/3", 0.1731], ["In", "1a", 0, 0, 0], ["C", "2i", "2/3", "1/3", 0.2579], ["Sb", "1d", "1/3", "2/3", 0.5]], "relaxed_in": "r²SCAN", "starting_structure": "a calculated one from the Open Quantum Materials Database"}, "values": {"unscreened_plasma_energy_of_free_electrons_eV": 4.26, "least_unscreened_plasma_energy_over_polarisations_eV": 0.42, "polarisation_of_plasmon_and_onset": "across c", "lowest_plasmon_eV": 13.78, "interband_onset_eV": null, "reflectance_percent": {"450 nm": 41, "550 nm": 48, "633 nm": 53, "650 nm": 54}, "permittivity_at_633_nm": {"ε1": -1.8, "ε2": 13}, "dip_in_reflectance": {"wavelength_nm": 410, "reflectance_percent": 35}, "interband_ε2": {"0.5 eV": 18, "0.75 eV": 35, "1 eV": 31, "1.25 eV": 19, "1.5 eV": 15, "2 eV": 12, "3 eV": 8.1, "5 eV": 8.4}, "plasmonic_quality_−ε1/ε2_at_633_nm": 0.14, "colour_CIELAB": {"L*": 75, "a*": 0, "b*": 8, "C*": 8}, "sunlight_absorbed_by_an_opaque_piece_percent": 46, "daylight_through_a_10_nm_film_percent": 38, "width_of_hyperbolic_range_eV": 0.31, "absorption_of_a_small_sphere_in_water_um2_per_um3": {"400 to 700 nm": 21, "700 to 1350 nm": 5.4}, "mean_interband_ε2_from_800_to_2500_nm": 24}, "ground_state": {"method": "r²SCAN", "program": "dft", "energy_above_hull_meV_per_atom": 12, "magnetic_order": "none"}, "notes_on_the_results": {"notes": ["The free electrons' plasma energy is 4.26 eV (5.2 across c and 0.4 along c). The plasmon is given for light polarised across c, where the crystal conducts best. That polarisation's ε₁ first rises through zero at 0.71 eV, but with an ε₂ of 39 that is too damped to count as a plasmon. The lowest zero that is sharp, or has little loss, is the plasmon at 13.78 eV.", "Up to 8 eV, the mean ε₂ of the transitions between bands has local peaks of 45 at 0.8 eV and 11 at 4.1 eV. For light polarised across c, the ε₂ of the transitions between bands is already over 1 at 0.3 eV, the lowest energy that is looked at, so no onset is given. A clear window, in which it stays under 1 just above the plasmon, is looked for only where the plasmon lies under 5 eV.", "At 633 nm, by axis, ε is −7.0 + 13i across c and 8.7 + 12i along c. Depending on the polarisation, it reflects 60% across c and 40% along c, a contrast of 20 points.", "Between 0.5 and 5 eV, a small sphere of it in water absorbs with its most prominent peak at 3.68 eV, where its cross-section for each volume is 36 μm² per μm³ and ε is 0.14 + 7.3i for the polarisation that absorbs most. By 5 eV that cross-section has risen further, to 62. The sphere's plasmon needs ε₁ near −3.5 and a small ε₂.", "From 0.3 eV, the lowest energy that is looked at, to 0.61 eV the crystal is hyperbolic: ε₁ is negative for one polarisation and positive for another, and in both larger in size than ε₂. The loss matters least at 0.31 eV, where ε is −223 + 102i across c and 27 + 16i along c. Its upper end is set by the negative ε₁, and just beyond it ε is −27 + 28i across c."]}, "run_times": {"this_property": ["r²SCAN single point with independent-particle optics (8 atoms, 507 k-points, 106 bands, k·p interpolation between the k-points): 89 s on 4 vCPUs (AMD EPYC)."]}}